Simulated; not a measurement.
{"formula": "Co5RhS8", "space_group": "F-43m", "property": "Bader charges", "method": {"name": "r²SCAN, with Bader's analysis of the density", "program": "our DFT code", "known_error": "In our tests on over 100 crystals, our DFT code's and VASP's mean charges of an element differed by 0.01 e in the median, and by about 0.3 e at most, in perchlorates, where our DFT code's match a calculation with all the electrons."}, "notes": ["Sites are numbered by element in the order of the structure's list, and are given only where an element's atoms differ by 0.05 e or more.", "A Bader charge is not an oxidation state: in a salt it's usually smaller, and in an alloy it also counts how the atoms share the space.", "Our own script averages the atoms' charges, and gives any maximum of the density on a bond between two like atoms of a non-metal or metalloid to those atoms.", "The remaining notes are on the crystal's structure and ground state.", "r²SCAN's large moments can open a gap in a chalcogenide or pnictide of Fe, Co or Ni that is really a metal, as FeSe is, though a real gap may also be over twice as wide.", "r²SCAN can choose the wrong magnetic order, or give one to a crystal that really has none."], "values": {"mean_charges_e": {"Co": 0.79, "Rh": 0.43, "S": -0.54}, "charges_of_unlike_sites_e": {"S1": -0.48, "S2": -0.61}, "mean_basin_volumes_Å3": {"Co": 9.8, "Rh": 18.2, "S": 18.0}}, "structure": {"cell": {"a": 9.457}, "sites": [["Co", "4a", 0, 0, 0], ["Co", "16e", 0.625, 0.625, 0.625], ["Rh", "4c", 0.25, 0.25, 0.25], ["S", "16e", 0.3887, 0.3887, 0.3887], ["S", "16e", 0.864, 0.864, 0.864]], "relaxed_in": "r²SCAN", "starting_structure": "a calculated one from the Alexandria database"}, "ground_state": {"method": "r²SCAN", "program": "our DFT code", "energy_above_hull_meV_per_atom": 57, "magnetic_order": "ferrimagnetic"}, "run_times": {"this_property": ["Our DFT code, r²SCAN single point with Bader charges (14 atoms, 432 k-points, spin-polarised): 92 s on 4 vCPUs (AMD EPYC)."]}}